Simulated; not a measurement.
{"formula": "BaGeSb", "space_group": "P-6m2", "property": "Mössbauer parameters", "of": {"nucleus": "121Sb"}, "method": {"name": "r²SCAN+rVV10", "program": "dft", "known_error": "In our tests its isomer shifts missed 16 measured ones by 0.5 mm/s on average, and its quadrupole couplings missed 83 measured ones of various elements, three of them Sb's, by 10% in the median."}, "notes": ["The parameters are for atoms at rest. Velocities are for the γ ray of 37.13 keV. The coupling is eQVzz, for the ground level's tabulated quadrupole moment Q of −543 mb (Stone, IAEA, INDC(NDS)-0833, 2021).", "The isomer shift is against InSb, from the density at the nucleus by a straight line that is fitted to the measured shifts of 16 sites. In our tests that line put InSb itself at +0.47 mm/s, and not at zero. How well it ranks similar crystals hasn't been tested.", "Spin–orbit coupling is left out, which can move the gradients at and beside Sb. In our tests it moved some heavy elements' by next to nothing, and Bi's in Bi₂Se₃ by over half."], "values": {"sites": {"Sb": {"isomer_shift_mm_per_s": -1.46, "quadrupole_coupling_mm_per_s": 10.25, "Vzz_1e21_V_per_m2": -23.4, "asymmetry": 0, "Vzz_axis": "along c"}}}, "structure": {"cell": {"a": 4.859, "c": 4.785}, "sites": [["Ba", "1a", 0, 0, 0], ["Ge", "1d", "1/3", "2/3", 0.5], ["Sb", "1f", "2/3", "1/3", 0.5]], "relaxed_in": "r²SCAN+rVV10", "starting_structure": "a calculated one from the Alexandria database"}, "ground_state": {"method": "r²SCAN+rVV10", "program": "dft", "energy_above_hull_meV_per_atom": 137, "magnetic_order": "none"}, "notes_on_the_results": {"notes": ["By Löwdin's projections, Sb's valence shell holds 1.60 s and 3.35 p electrons, of which the p orbital along the axis of Vzz holds 1.32 electrons, and the two across it 1.01 each on average. These counts move charge from anions to cations, so they compare only between sites with like neighbours, and to about 0.03 electron. In our tests such counts followed large changes of a gradient, but not always those of about 10%. In a few test crystals an s electron was worth about −19 mm/s of shift, and a p electron +1."]}, "run_times": {"this_property": ["r²SCAN+rVV10 single point with electric field gradients (3 atoms, 23×23×23 k-mesh): 9 s on 16 vCPUs (AMD EPYC).", "r²SCAN+rVV10 single point with electric field gradients (3 atoms, 17×17×17 k-mesh): 24 s on 4 vCPUs (AMD EPYC).", "r²SCAN+rVV10 single point (3 atoms, 14×14×14 k-mesh): 23 s on 4 vCPUs (AMD EPYC).", "Together these used 5.5 vCPU-minutes."]}}